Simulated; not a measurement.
{"formula": "Y8RhGa2", "space_group": "C2/m", "property": "magnetic ground state among collinear orders", "method": {"name": "r²SCAN", "program": "dft", "known_error": "On metals with no moment on V to Ni or in an f shell in our tests, it told rightly whether a magnet has a net moment or is an antiferromagnet in 4 of 7, gave moments to 7 of 18 that have no magnetic order, and made weak magnets' moments several times too large. Its competing phases and elements may have used any of our builds. Put on one zero, their energies agreed within 0.13 meV per atom in nine of ten, but about one magnetic run in fifty ended in another state."}, "structure": {"cell": {"a": 18.713, "b": 4.91, "c": 6.613, "beta": 103.51}, "sites": [["Y", "4i", 0.0887, 0, 0.4546], ["Y", "4i", 0.1538, 0, 0.9864], ["Y", "4i", 0.2883, 0, 0.6709], ["Y", "4i", 0.4739, 0, 0.2115], ["Rh", "2a", 0, 0, 0], ["Ga", "4i", 0.3157, 0, 0.2456]], "relaxed_in": "r²SCAN", "starting_structure": "a calculated one from the Alexandria database"}, "values": {"magnetic_order": "none", "kind_of_order_is_decided_in_this_method": true, "net_moment_μB_per_formula_unit": 0.0}, "ground_state": {"method": "r²SCAN", "program": "dft", "energy_above_hull_meV_per_atom": 80}, "notes_on_the_results": {"notes": ["No lower state came from starting with parallel or opposed spins. The first, coarse run had moments, which died in the relaxation."]}}